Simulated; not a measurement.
{"formula": "LiGeBS4", "space_group": "I-4", "property": "effective masses", "method": {"name": "r²SCAN without spin–orbit coupling or phonons, as the bare bands' conductivity masses, averaged over each edge's carriers at 300 K", "program": "The DFT code and BoltzTraP2 26.3.1", "known_error": "In our tests against HSE06 with spin–orbit coupling, r²SCAN's mean masses were 8% off for the electrons of 12 semiconductors and 13% off for the holes of nine, which were mostly too light."}, "notes": ["A carrier's mass is the harmonic mean over directions.", "The distance to the next band is the least at one k-point, among the states within 0.1 eV of the edge.", "Coordinates of k are in the reciprocal axes of the conventional cell.", "The remaining notes are on the crystal's structure and ground state.", "The gap in r²SCAN is typically 20 to 30% too narrow, by our tests."], "values": {"electron_mass_mₑ": 1.3, "electron_masses_by_direction_mₑ": {"in the ab plane": 2.2, "along c": 0.7}, "electron_density_of_states_mass_mₑ": 1.5, "effective_density_of_conduction_states_at_300_K_per_cm3": 4.6e+19, "conduction_bottom_at": "zone-boundary point k = (0, 0, 1)", "distance_to_the_next_conduction_band_eV": 0.8, "hole_mass_mₑ": 0.97, "hole_masses_by_direction_mₑ": {"in the ab plane": 1.2, "along c": 0.71}, "hole_density_of_states_mass_mₑ": 0.97, "effective_density_of_valence_states_at_300_K_per_cm3": 2.4e+19, "valence_top_at": "Γ", "distance_to_the_next_valence_band_eV": 0.36}, "structure": {"cell": {"a": 5.559, "c": 8.654}, "sites": [["Li", "2a", 0, 0, 0], ["Ge", "2b", 0, 0, 0.5], ["B", "2c", 0, 0.5, 0.25], ["S", "8g", 0.1997, 0.2718, 0.3588]], "relaxed_in": "r²SCAN", "starting_structure": "a calculated one from the Open Quantum Materials Database"}, "ground_state": {"method": "r²SCAN", "program": "dft", "energy_above_hull_meV_per_atom": 3, "magnetic_order": "none"}, "run_times": {"this_property": ["r²SCAN single point with band energies, 2 runs (7 atoms, 4×4×4 k-mesh): 6 s (bands at 21 k-points) and 14 s (bands at 67 k-points) on 4 vCPUs (Intel Xeon).", "r²SCAN single point with band energies, 4 runs (7 atoms, 4×4×4 k-mesh): from 6 s (bands at 257 k-points) to 13 s (bands at 320 k-points) on 16 vCPUs (Intel Xeon), summing to 36 s.", "BoltzTraP2, band interpolation and Boltzmann transport (7 atoms, 4 bands, 602 irreducible k-points): 35 s on 4 vCPUs (AMD EPYC).", "Together these used 13 vCPU-minutes."]}}